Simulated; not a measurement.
{"molecule": "LaCl2(OEt)", "what": "The cross section and rate for the ionisation of dichloro(ethoxo)lanthanum by electrons, with its polarisability, in the gas", "formula": "C2H5Cl2LaO", "ligands": {"OEt": "ethoxo"}, "about": "Each species is calculated as one molecule in vacuum, in its lowest form found. Molecules are chosen to fill series, and some have never been made.", "series": ["The ions of MCl2(OEt), in the gas", "The ions of LaCl2X, in the gas", "The ions of LaCl₃₋ₙ(OEt)ₙ, in the gas"], "method": {"structure": "The lowest form found of the neutral, a singlet, from starts that the learned potential OrbMol-v2 proposed. It was relaxed in ωB97X-D3(BJ), in PySCF.", "cross_section": "The binary-encounter-Bethe (BEB) model of Kim and Rudd (Phys. Rev. A 50, 3954), a formula with no fitted constant, on the binding and kinetic energies of Hartree–Fock orbitals from PySCF 2.15.1. Those are in def2-TZVP. The level with the largest share (70%) of the orbital that ωB97X-D3(BJ)'s ion lacks is moved to ωB97M-V's vertical ionisation energy, as is any that lies above that, and the others keep Hartree–Fock's energies, which are often too deep. The rates depend strongly on those levels, so they're rougher than the peak. It's the total over all the ions that a collision gives, but leaves out excitation followed by autoionisation. Orbitals of like energies are listed together. Atoms beyond Ne have that basis uncontracted, and SBKJC core potentials, after Huo and Kim (Chem. Phys. Lett. 319, 576). Ionisation from those cores is left out.", "on_G₀W₀'s_levels": "The same sum, on ωB97X-D3(BJ)'s orbitals in that basis, with their binding energies from PySCF's G₀W₀ (density-fitted, by analytic continuation), and with no level moved. Each estimates a band of the photoelectron spectrum, without spin–orbit coupling, though beyond about 20 eV a real band often breaks up into satellites. Levels that DFT puts deeper than 40 eV only keep DFT's energies, and are marked so. A level's make-up is Löwdin's, in the free atoms' orbitals.", "dipole_and_polarisability": "ωB97M-V without its VV10 term, in PySCF, with all electrons in x2c-TZVPPall and diffuse functions. The polarisability is the electronic part alone, from the dipole in small static fields."}, "checks_against_measurements": ["On 1 measured peak cross section of a transition metal's compound, BEB on Hartree–Fock's levels is off by 0.30 Å² (2.0%), but that is too few to judge. BEB on G₀W₀'s levels is off by 9.7%.", "The rates, and the cross sections away from the peak, aren't checked.", "On 23 measured first photoelectron bands of transition metals' compounds (mostly closed shells), G₀W₀ is off by a mean of 0.25 eV (2.6%) and at most 0.7 eV, which passes the limit of 5% that was set beforehand. Their deeper levels aren't checked.", "On 16 measured polarisabilities (of hydrides, halides, three metallocenes and OsO4), ωB97M-V is off by a mean of 0.31 Å³ (3.6%), which passes the limit of 6% that was set beforehand, as do its trends. It had no case like this one, so this counts as unchecked."], "vertical_ionisation_energy_eV": {"ωB97M-V": 10.07, "PBE0-D3(BJ)": 9.67, "r²SCAN-D4": 9.34, "B2GP-PLYP-D3(BJ)": 10.19, "CCSD(T)": 10.25}, "Hartree–Fock_orbitals_[binding_eV,kinetic_eV,electrons]": [[11.4, 38.1, 2, "moved to the ionisation energy"], [11.6, 27.3, 2], [11.6, 33.1, 2], [11.8, 22.6, 4], [12.0, 38.2, 2], [12.4, 29.0, 2], [12.6, 23.2, 2], [14.4, 33.8, 4], [15.5, 44.2, 2], [16.9, 39.4, 2], [17.5, 28.8, 2], [22.3, 39.3, 2], [26.5, 21.0, 2], [26.6, 35.3, 2], [27.6, 22.8, 2], [28.9, 25.5, 2], [29.5, 24.1, 2], [30.1, 17.9, 2], [36.0, 65.7, 2], [49.6, 17.1, 2], [306.0, 436.0, 4], [558.6, 794.4, 2]], "BEB_cross_section_Å²": {"12 eV": 0.335, "15 eV": 2.63, "20 eV": 6.73, "30 eV": 12.2, "50 eV": 16.9, "70 eV": 18.0, "100 eV": 17.5, "200 eV": 13.9, "500 eV": 8.09, "1000 eV": 4.89}, "its_peak": {"eV": 74, "Å²": 18.0}, "BEB_rate_coefficient_for_Maxwellian_electrons_m³_per_s": {"kT = 2 eV": {"value": 3.6e-16, "with_the_methods'_highest_and_lowest_ionisation_energies": [3.5e-16, 4.2e-16]}, "kT = 3 eV": {"value": 3.3e-15, "with_the_methods'_highest_and_lowest_ionisation_energies": [3.3e-15, 3.7e-15]}, "kT = 5 eV": {"value": 2.3e-14, "with_the_methods'_highest_and_lowest_ionisation_energies": [2.3e-14, 2.4e-14]}, "kT = 10 eV": {"value": 1.2e-13, "with_the_methods'_highest_and_lowest_ionisation_energies": [1.2e-13, 1.3e-13]}}, "on_G₀W₀'s_levels": {"G₀W₀_levels_[binding_eV,kinetic_eV,electrons,make-up]": [[10.4, 47.5, 4, "52% O 2p, 22% Cl 3p"], [11.0, 23.4, 4, "95% Cl 3p"], [11.1, 27.0, 2, "74% Cl 3p"], [11.2, 21.7, 2, "88% Cl 3p"], [11.6, 26.7, 2, "68% Cl 3p"], [11.8, 23.0, 2, "86% Cl 3p"], [13.5, 34.0, 4, "46% C 2p, 34% H 1s"], [14.2, 43.7, 2, "51% C 2p, 32% O 2p"], [15.6, 40.2, 2, "41% C 2p, 31% O 2p"], [16.2, 28.0, 2, "58% C 2p, 25% H 1s"], [20.2, 40.8, 2, "31% H 1s, 30% C 2s"], [22.8, 18.7, 2, "77% Cl 3s"], [23.3, 18.9, 2, "75% Cl 3s"], [23.6, 39.3, 2, "40% C 2s, 23% H 1s"], [26.4, 30.0, 2, "72% La 5p"], [26.7, 24.2, 2, "91% La 5p"], [26.9, 20.4, 2, "79% La 5p"], [30.5, 62.3, 2, "58% O 2s"], [44.8, 17.3, 2, "98% La 5s", "DFT's"], [280.1, 435.5, 4, "99% C 1s", "DFT's"], [522.4, 793.8, 2, "100% O 1s", "DFT's"]], "BEB_cross_section_Å²": {"12 eV": 0.817, "15 eV": 3.68, "20 eV": 8.32, "30 eV": 14.5, "50 eV": 19.5, "70 eV": 20.4, "100 eV": 19.6, "200 eV": 15.4, "500 eV": 8.89, "1000 eV": 5.36}, "its_peak": {"eV": 71, "Å²": 20.4}, "BEB_rate_coefficient_for_Maxwellian_electrons_m³_per_s": {"kT = 2 eV": 5.2e-16, "kT = 3 eV": 4.5e-15, "kT = 5 eV": 2.9e-14, "kT = 10 eV": 1.5e-13}, "agreement": "Its first level, at 10.35 eV, is 3% above ωB97M-V's vertical ionisation energy. Its peak is 13% above that on Hartree–Fock's levels, and its rate at kT = 3 eV is 35% above theirs."}, "in_ωB97M-V": {"dipole_moment_D": 4.22, "mean_polarisability_Å³": 15.2}, "atoms_in_ωB97X-D3(BJ)_Å": "La 0.000 0.000 0.000; Cl 0.471 -1.122 -2.324; Cl -2.077 1.568 0.342; C 3.598 2.017 0.833; C 2.935 0.962 1.704; O 1.737 0.508 1.127; H 3.824 1.608 -0.156; H 2.938 2.880 0.710; H 4.533 2.361 1.284; H 3.615 0.111 1.841; H 2.725 1.376 2.698", "run_times": ["ωB97X-D3(BJ) relaxations of a neutral species, with its vibrations, and its single points in four functionals and with spin–orbit coupling, and its ions at that structure, its Hartree–Fock orbitals and its dipole in small fields, in PySCF (11 atoms): 1,147 s on 8 vCPUs (AMD EPYC).", "ωB97X-D3(BJ) single points of a neutral and its cation, with the neutral's Hartree–Fock orbitals and G0W0 levels, in PySCF (11 atoms): 91 s on 8 vCPUs (AMD EPYC)."]}